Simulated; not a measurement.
{"formula": "MnZrTe4", "space_group": "P2/m", "property": "orbital make-up of the electronic states", "method": {"name": "r²SCAN+rVV10, with Löwdin's projections of the states", "program": "our DFT code", "known_error": "In our tests on 61 crystals, our DFT code and VASP agreed within 0.05 eV on a centre and 1 point on a share nine times in ten, but another choice of orbitals often changes a share by 10 to 60% of itself, and typically moves a centre by 0.1 eV, or by 0.3 for an early metal's d and 0.7 for a metal's p."}, "notes": ["Our DFT code projects the states on free atoms' orbitals, made orthogonal by Löwdin's method, and our own script averages over energy, so counts and shares are approximate.", "A shell's centre is the mean energy of the middle 80% of its filled states, over all its element's atoms, and its marks are the means around their 10% and 90% points. Its count includes its share of the bonds, so a formally empty shell has one too.", "Energies are from the Fermi level, and states are counted down to −12 eV, or −17 for Zr 4d, Te 5s and Te 5p. A shell may have gaps between its marks, so its centre is a mean and needn't be a level. Weight in a distant band can pull a mark far out, and the centre too.", "Densities of states are of both spins, and are converged to about 5%, except beside narrow peaks and in dips. Those at the Fermi level are averaged over about 0.1 eV, so beside a steep edge they take in its tail.", "The rest of the states lies in shells that aren't named, such as most elements' outer s, or in no orbital, as between the atoms. Most metals' empty p shells aren't projected on, so their neighbours' counts and shares take in part of that weight.", "These states are calculated without spin–orbit coupling, which would split Te 5p.", "The remaining notes are on the crystal's structure and ground state.", "r²SCAN+rVV10 can give a metal moments that are too large, or that the real one lacks, and can choose the wrong order."], "structure": {"cell": {"a": 6.513, "b": 3.956, "c": 6.749, "beta": 91.4}, "sites": [["Mn", "1a", 0, 0, 0], ["Zr", "1f", 0, 0.5, 0.5], ["Te", "2m", 0.2693, 0, 0.68], ["Te", "2n", 0.248, 0.5, 0.1547]], "relaxed_in": "r²SCAN+rVV10", "starting_structure": "a calculated one from the Alexandria database"}, "values": {"filled_shells": {"Mn 3d": {"electrons_per_atom": 5.5, "centre_eV": -3.41, "lower_mark_eV": -4.4, "upper_mark_eV": -1.8}, "Zr 4d": {"electrons_per_atom": 2.9, "centre_eV": null, "lower_mark_eV": null, "upper_mark_eV": -1.0}, "Te 5s": {"electrons_per_atom": 1.9, "centre_eV": -11.05, "lower_mark_eV": -11.8, "upper_mark_eV": -8.2}, "Te 5p": {"electrons_per_atom": 4.4, "centre_eV": -2.63, "lower_mark_eV": -4.5, "upper_mark_eV": -0.9}}, "states_at_the_fermi_level_per_eV_per_atom": 0.46, "mean_states_per_eV_per_atom_in_ranges_from_the_fermi_level": {"−1.5 to 0 eV": 0.56, "−0.3 to 0 eV": 0.38, "0 to 0.3 eV": 0.39, "0 to 1.5 eV": 0.52}, "shares_at_the_fermi_level_percent": {"Te 5p": 66, "Zr 4d": 18, "Mn 3d": 12, "Te 5s": 1, "the rest": 3}, "states_at_the_fermi_level_per_eV_per_atom_of_its_element": {"Mn 3d": 0.32, "Zr 4d": 0.49, "Te 5s": 0.009, "Te 5p": 0.45}}, "ground_state": {"method": "r²SCAN+rVV10", "program": "our DFT code", "energy_above_hull_meV_per_atom": 70, "magnetic_order": "ferromagnetic"}, "notes_on_the_results": {"notes": ["Part of Zr 4d lies far down, among the s bands, which pull its lower mark down to −7.7 eV, and can pull its centre too, which comes out at −2.68 eV, so neither is given as a value.", "Within 1.5 eV of the Fermi level the density of states, per eV and atom and averaged over about 0.1 eV, is highest (0.89) at the lower end of that range. Within 1.5 eV of the Fermi level it is lowest (0.33) at −0.30 eV."]}, "run_times": {"this_property": ["Our DFT code, r²SCAN+rVV10 single point with density of states (6 atoms, 324 k-points, 1,700-point k-mesh for the density of states, spin-polarised): 55 s on 16 vCPUs (AMD EPYC)."]}}